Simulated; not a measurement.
{"formula": "Ca7Pt2Ag2", "space_group": "Imm2", "property": "plasma frequency and Fermi velocity", "method": {"name": "r²SCAN", "program": "The DFT code and BoltzTraP2 26.3.1", "known_error": "In our tests on 28 metals, its plasma frequencies missed the measured ones by 13% in the median and were mostly too high, most of all in the magnets Fe and FeSn, at 1.7 and 2.6 times the measured."}, "notes": ["BoltzTraP2 interpolated the bands from 305 irreducible k-points. The sums over the Fermi surface are at 300 K, without spin–orbit coupling. The plasma frequency is Drude's, unscreened. All electrons are taken to have one mean free path λ, which isn't calculated. Correlations that make electrons heavier are left out."], "values": {"plasma_frequency_eV": 3.16, "rms_fermi_velocity_1e5_m_per_s": 4.68, "resistivity_times_mean_free_path_1e-16_ohm_m2": 24.6, "lowest_plasma_frequency_eV": 3.09, "highest_plasma_frequency_eV": 3.27, "resistivity_times_mean_free_path_along_best_axis_1e-16_ohm_m2": 24.1, "resistivity_times_mean_free_path_along_worst_axis_1e-16_ohm_m2": 25.1}, "structure": {"cell": {"a": 4.146, "b": 15.579, "c": 9.537}, "sites": [["Ca", "2a", 0, 0, 0], ["Ca", "4d", 0, 0.1217, 0.4108], ["Ca", "4d", 0, 0.3131, 0.6182], ["Ca", "4d", 0, 0.3565, 0.2479], ["Pt", "4d", 0, 0.2391, 0.9173], ["Ag", "2a", 0, 0, 0.6709], ["Ag", "2b", 0, 0.5, 0.7424]], "relaxed_in": "r²SCAN", "starting_structure": "a calculated one from the Alexandria database"}, "ground_state": {"method": "r²SCAN", "program": "dft", "energy_above_hull_meV_per_atom": 45, "magnetic_order": "none"}, "notes_on_the_results": {"notes": ["The plasma frequency is 3.27 eV along a, 3.11 along b and 3.09 along c, with a root mean square of 3.16. On their own k-mesh, these sums have 0.49 states per eV and atom at the Fermi level.", "The resistivity times λ is 24.1 × 10⁻¹⁶ Ω m² along c, 24.5 along a and 25.1 along b, with a harmonic mean of 24.6."]}, "run_times": {"this_property": ["r²SCAN single point with band energies, 5 runs (11 atoms, 160 k-points): from 17 s (bands at 48 k-points) to 54 s (bands at 320 k-points) on 16 vCPUs (AMD EPYC), summing to 3.0 min.", "BoltzTraP2, band interpolation and Boltzmann transport, 3 runs (11 atoms, 6 bands): from 2 s (144 irreducible k-points) to 3 s (305 irreducible k-points) on 4 vCPUs (AMD EPYC), summing to 8 s.", "Together these used 49 vCPU-minutes."]}}